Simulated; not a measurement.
{"formula": "CaPd6Pt6", "space_group": "Immm", "property": "relaxed structure and formation energy", "method": {"name": "r²SCAN", "program": "dft", "known_error": "On alloys and other crystals with few anions or none in our tests, it missed measured formation enthalpies by 0.05 eV per atom and volumes by 1.5% on average. Its competing phases and elements may have used any of our builds. Put on one zero, their energies agreed within 0.13 meV per atom in nine of ten, but about one magnetic run in fifty ended in another state."}, "notes": ["A learned potential took the relaxation's first steps, and DFT finished it. No distortion of lower symmetry was looked for, except any that an order of spins or orbitals brings, so the crystal may be unstable against one.", "The values with spin–orbit coupling rest on a further run, with no atom moved. All the others leave it out.", "The hull is built from a list of measured and predicted phases of these elements, in the same method. Most of those were relaxed by a learned potential and then loosely by DFT, which in a few left the potential's cell as it was.", "In our tests the cohesive energies of 22 transition metals missed by 0.4 eV per atom on average, and a compound carries its elements' errors in proportion.", "The states at the Fermi level are averaged over about 0.1 eV.", "A label such as Pd1 counts that element's sites, in the structure's order.", "The formation energy is relative to fcc Ca, fcc Pd (ferromagnetic in r²SCAN, unlike the real metal; the moments lower that metal by about 10 meV per Pd atom) and fcc Pt.", "Our list of phases has no other structure of this formula, so none was compared."], "structure": {"cell": {"a": 5.289, "b": 8.979, "c": 9.099}, "sites": [["Ca", "2a", 0, 0, 0], ["Pd", "4g", 0, 0.3478, 0], ["Pd", "4i", 0, 0, 0.348], ["Pd", "4j", 0.5, 0, 0.1984], ["Pt", "4h", 0, 0.2689, 0.5], ["Pt", "8k", 0.25, 0.25, 0.25]], "relaxed_in": "r²SCAN", "before_relaxation": {"source": "a calculated one from the Alexandria database", "space_group": "Immm", "cell": {"a": 5.323, "b": 9.09, "c": 9.168}, "sites": [["Ca", "2a", 0, 0, 0], ["Pd", "4g", 0, 0.3478, 0], ["Pd", "4i", 0, 0, 0.3481], ["Pd", "4j", 0.5, 0, 0.2001], ["Pt", "4h", 0, 0.2691, 0.5], ["Pt", "8k", 0.25, 0.25, 0.25]]}}, "values": {"formation_energy_eV_per_atom": -0.237, "energy_above_hull_meV_per_atom": 44, "cohesive_energy_eV_per_atom": 4.91, "band_gap_eV": 0.0, "states_at_fermi_level_per_eV_per_atom": 1.08, "unenhanced_sommerfeld_coefficient_mJ_per_K2_per_mol_of_atoms": 2.54, "density_g_per_cm3": 14.21, "volume_Å3_per_atom": 16.62, "magnetic_order": "none", "formation_energy_with_spin_orbit_eV_per_atom": -0.236, "band_gap_with_spin_orbit_eV": 0.0, "states_at_fermi_level_with_spin_orbit_per_eV_per_atom": 1.01, "dimensions_of_bonding": 3, "is_polar": false, "nearest_neighbours_Å": {"Pt–Pt": 2.64, "Pd–Pt": 2.65, "Pd–Pd": 2.73, "Ca–Pd": 3.12}, "neighbours": {"Ca": "8 Pd (2 at 3.12, 2 at 3.17 and 4 at 3.20 Å) and 12 Pt (4 at 3.36 and 8 at 3.46 Å)", "Pd1": "7 Pd (1 at 2.73, 2 at 3.07 and 4 at 3.28 Å), 6 Pt (4 at 2.77 and 2 at 2.84 Å) and 1 Ca at 3.12 Å", "Pd2": "6 Pt (4 at 2.75 and 2 at 2.78 Å), 7 Pd (1 at 2.77, 2 at 2.97 and 4 at 3.28 Å) and 1 Ca at 3.17 Å", "Pd3": "6 Pt (4 at 2.65 and 2 at 2.75 Å), 4 Pd (2 at 2.97 and 2 at 3.07 Å) and 2 Ca at 3.20 Å", "Pt1": "4 Pt at 2.64 Å, 6 Pd (2 at 2.75, 2 at 2.78 and 2 at 2.84 Å) and 2 Ca at 3.36 Å [distorted icosahedron]", "Pt2": "4 Pt at 2.64 Å, 6 Pd (2 at 2.65, 2 at 2.75 and 2 at 2.77 Å) and 2 Ca at 3.46 Å [icosahedron]"}, "lowest_mixture_of_other_formulas": [{"formula": "CaPt5", "space_group": "P6/mmm", "share_of_atoms": 0.462, "formation_energy_eV_per_atom": -0.589, "structure_is_from": "the Materials Project"}, {"formula": "Pd7Pt", "space_group": "Fm-3m", "share_of_atoms": 0.462, "formation_energy_eV_per_atom": -0.015, "structure_is_from": "Alexandria"}, {"formula": "Pd3Pt", "space_group": "Cmmm", "share_of_atoms": 0.077, "formation_energy_eV_per_atom": -0.026, "structure_is_by_analogy": true}], "energy_above_that_mixture_meV_per_atom": 44}, "notes_on_the_results": {"notes": ["No lower state came from starting with parallel or opposed spins."]}, "run_times": {"relaxation_and_ground_state": ["The learned potential PET-MAD, first guess at the structure, which DFT may not use (13 atoms): 13 s on 4 vCPUs (AMD EPYC).", "r²SCAN single point, 16 runs (13 atoms): from 20 s (160 k-points, light settings) to 60 s (160 k-points, spin-polarised, light settings) on 4 vCPUs (Intel Xeon), summing to 12 min.", "r²SCAN single point, 4 runs (13 atoms): from 12 s (500 k-points) to 21 s (160 k-points, spin-polarised, light settings) on 16 vCPUs, summing to 63 s.", "r²SCAN relaxation (13 atoms, 160 k-points, 6 steps): 12 s on 16 vCPUs (AMD EPYC).", "r²SCAN single point with band energies (13 atoms, 256 k-points, bands at 228 k-points): 28 s on 16 vCPUs (Intel Xeon).", "r²SCAN single point with density of states (13 atoms, 144 k-points, 1,152-point k-mesh for the density of states): 31 s on 16 vCPUs (Intel Xeon).", "r²SCAN+SOC single point with density of states (13 atoms, 144 k-points, 1,152-point k-mesh for the density of states): 45 s on 16 vCPUs (AMD EPYC).", "Together these used 98 vCPU-minutes."]}}